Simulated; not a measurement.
{"formula": "SrCaY2Te4", "space_group": "P2/m", "property": "optical response and colour of a metal", "method": {"name": "r²SCAN+rVV10", "program": "dft", "known_error": "In our tests on 21 metals, its reflectance near 633 nm missed the measured one by 4 percentage points in the median, but by 19 to 28 in copper, TiN and AuAl₂, and in an earlier test by 38 in VN."}, "notes": ["The spectrum is that of independent particles, without local fields or spin–orbit coupling. The free electrons' damping isn't calculated, but taken as 0.1 eV. The transitions between bands are smeared by 0.1 eV, and their lifetimes, which would smooth peaks and dips, are left out.", "A reflectance is a flat surface's at normal incidence, and the colour is that of its mirror reflection in daylight. They and ε are means over polarisations. The film is free-standing and has that mean ε, and the sunlight is AM1.5G. The sphere is far smaller than the wavelength, and a value for a range is a mean over photon energy. The dip is the lowest clear local minimum from 390 to 750 nm, and its place is only rough.", "The lowest plasmon is taken as the first energy at which ε₁ rises through zero with an ε₂ under 2, or under 5 if that zero is sharp. The strongest peak of energy loss can lie far higher."], "values": {"unscreened_plasma_energy_of_free_electrons_eV": 3.93, "least_unscreened_plasma_energy_over_polarisations_eV": 3.22, "polarisation_of_plasmon_and_onset": "in the direction in which the crystal conducts best", "lowest_plasmon_eV": 1.62, "interband_onset_eV": null, "width_of_clear_window_above_plasmon_eV": 0.11, "reflectance_percent": {"450 nm": 20, "550 nm": 12, "633 nm": 10, "650 nm": 10}, "permittivity_at_633_nm": {"ε1": 2.5, "ε2": 1.8}, "dip_in_reflectance": {"wavelength_nm": 680, "reflectance_percent": 10}, "interband_ε2": {"0.5 eV": 0.46, "0.75 eV": 0.66, "1 eV": 7.6, "1.25 eV": 2.8, "1.5 eV": 1.8, "2 eV": 1.6, "3 eV": 2.8, "5 eV": 8.6}, "colour_CIELAB": {"L*": 42, "a*": 2, "b*": -15, "C*": 15}, "sunlight_absorbed_by_an_opaque_piece_percent": 63, "daylight_through_a_10_nm_film_percent": 82, "width_of_hyperbolic_range_eV": 0.0, "absorption_of_a_small_sphere_in_water_um2_per_um3": {"400 to 700 nm": 7.3, "700 to 1350 nm": 25}, "mean_interband_ε2_from_800_to_2500_nm": 2.9}, "structure": {"cell": {"a": 7.656, "b": 4.419, "c": 7.806, "beta": 109.03}, "sites": [["Sr", "1a", 0, 0, 0], ["Ca", "1e", 0.5, 0.5, 0], ["Y", "1f", 0, 0.5, 0.5], ["Y", "1g", 0.5, 0, 0.5], ["Te", "2m", 0.2523, 0, 0.7411], ["Te", "2n", 0.2595, 0.5, 0.2629]], "relaxed_in": "r²SCAN+rVV10", "starting_structure": "a calculated one from the Alexandria database"}, "ground_state": {"method": "r²SCAN+rVV10", "program": "dft", "energy_above_hull_meV_per_atom": 38, "magnetic_order": "none"}, "notes_on_the_results": {"notes": ["The free electrons' plasma energy is 3.93 eV (4.3 along a, 4.2 along b and 3.2 perpendicular to the ab plane). The plasmon is given for light polarised in the direction in which the crystal conducts best. With the transitions between bands, the lowest plasmon lies at 1.62 eV, where that polarisation's ε₁ rises through zero and ε₂, with the free electrons' part, is 1.3.", "Up to 8 eV, the mean ε₂ of the transitions between bands has local peaks of 7.6 at 1.0 eV and 11 at 5.5 eV. For light polarised in the direction in which the crystal conducts best, the ε₂ of the transitions between bands is already over 1 at 0.3 eV, the lowest energy that is looked at, so no onset is given. But it falls under 1 higher up. Counting only energies below 5 eV, it stays there longest from 1.24 eV, and that stretch ends at 1.72 eV. It stays under 1 from the plasmon up to 1.72 eV, which is a clear window of 0.11 eV.", "At 633 nm, depending on the polarisation, the reflectance runs from 8 to 14%, a contrast of 6 points.", "Between 0.5 and 5 eV, a small sphere of it in water absorbs with its most prominent peak at 1.36 eV, where its cross-section for each volume is 70 μm² per μm³ and ε is −3.3 + 1.5i for the polarisation that absorbs most. The sphere's plasmon needs ε₁ near −3.5 and a small ε₂.", "From 6.48 eV to 6.72 eV, ε₁ is negative for one polarisation and positive for another, and that is the widest of several such stretches. But to count as hyperbolic it has to be larger in size than ε₂ in both, and no such range is 0.05 eV wide. Within that stretch it comes nearest at 6.60 eV, where ε is −1.2 + 6.0i along b and 0.26 + 7.3i nearly perpendicular to the ab plane."]}, "run_times": {"this_property": ["r²SCAN+rVV10 single point with independent-particle optics (8 atoms, 240 k-points, 120-point k-mesh for the optics, 142 bands, k·p interpolation between the k-points): 40 s on 16 vCPUs (AMD EPYC)."]}}